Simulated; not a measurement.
{"formula": "C10H24N2NiO6", "space_group": "C2", "property": "refractive index and optical absorption", "method": {"name": "r²SCAN+rVV10 by independent particles, moved to HSE06's gap, without excitons, local fields, phonons or spin–orbit coupling", "program": "dft", "known_error": "We have no test on magnets, and in our tests on 54 other crystals with direct gaps over 1.2 eV, it missed the refractive index measured below the gap by 3% on average."}, "notes": ["In a magnet one shift for all transitions is crude, and those within an ion's own shell, which colour many such crystals, are missing.", "The onsets share the error of HSE06's gap. In our tests on 44 magnetic insulators of 3d metals, HSE06 missed the measured gap, mostly an edge of absorption, by 0.7 eV on average, and was usually too wide.", "Coordinates of k are in the reciprocal axes of the conventional cell.", "The remaining notes are on the crystal's structure and ground state.", "Without a U, the gap in r²SCAN+rVV10 of a compound with moments on an open d shell can be several times too narrow.", "r²SCAN+rVV10 can choose the wrong magnetic order, or give one to a crystal that really has none."], "caution": "Some of these results are doubtful; see the notes after them.", "values": {"refractive_index_at_long_wavelengths": 1.52, "electronic_permittivity": 2.32, "refractive_index_at_589_nm": 1.54, "refractive_index_at_589_nm_by_polarisation": {"at 24° from a": 1.5, "along b": 1.54, "at 45° from c": 1.56}, "birefringence_at_long_wavelengths": 0.052, "birefringence_at_589_nm": 0.055, "abbe_number": 73, "onset_of_direct_absorption_at_1_per_μm_eV": 5.94, "onset_above_band_gap_eV": 0.39, "onset_of_direct_absorption_at_10_per_μm_eV": 7.19, "direct_absorption_at_589_nm_per_μm": 0, "efficiency_of_an_ideal_solar_cell_0.5_μm_thick_by_direct_absorption_percent": 0.0}, "structure": {"cell": {"a": 9.613, "b": 6.346, "c": 12.827, "beta": 110.71}, "sites": [["N", "4c", 0.1583, 0.0007, 0.1587], ["H", "4c", 0.0511, 0.9904, 0.4377], ["H", "4c", 0.036, 0.1303, 0.3159], ["H", "4c", 0.0704, 0.8989, 0.6932], ["H", "4c", 0.0891, 0.3355, 0.901], ["H", "4c", 0.093, 0.3502, 0.6035], ["H", "4c", 0.128, 0.1265, 0.1951], ["H", "4c", 0.1592, 0.6823, 0.3734], ["H", "4c", 0.1687, 0.4378, 0.5039], ["H", "4c", 0.1771, 0.6005, 0.6174], ["H", "4c", 0.2297, 0.2286, -0.0057], ["H", "4c", 0.2407, 0.703, 0.2159], ["H", "4c", 0.2664, 0.0251, 0.1659], ["Ni", "2a", 0, 0.0017, 0], ["C", "4c", -0.0063, 0.6848, 0.8432], ["C", "4c", 0.0379, 0.9716, 0.3501], ["C", "4c", 0.1498, 0.805, 0.218], ["C", "4c", 0.1655, 0.8395, 0.3404], ["C", "4c", 0.1848, 0.4372, 0.5926], ["O", "4c", 0.0135, 0.5136, 0.8016], ["O", "4c", 0.0852, 0.7637, 0.9317], ["O", "4c", 0.125, 0.209, 0.9474]], "relaxed_in": "r²SCAN+rVV10", "starting_structure": "a measured one from the Crystallography Open Database"}, "ground_state": {"method": "r²SCAN+rVV10", "program": "dft", "energy_above_hull_meV_per_atom": 65, "magnetic_order": "ferromagnetic", "kind_of_order_is_decided_in_this_method": false}, "notes_on_the_results": {"notes": ["Every transition is moved up by 2.13 eV, which makes the least direct gap 5.75 eV, as in HSE06. The band gap in HSE06 is 5.56 eV, and without a phonon or the flip of a spin nothing is absorbed between the two.", "The transition across r²SCAN+rVV10's least direct gap, at a point near k = (0.1, 0.38, −0.46), is forbidden or nearly so: its Kane energy 2|p|²/m is under 0.01 eV. The first transition at that point whose mean Kane energy is 1 eV or more lies 2.83 eV higher.", "Some polarisation reaches 1 per μm at 5.90 eV, but from 6.01 to 6.64 eV none does, and only at 6.92 eV do they all. The first polarisation lies along b and the last at 8° from a, 90° apart. In between, the strongest absorption falls back to 0.02 per μm, at 6.10 eV.", "Up to 13 eV, the mean ε₂, smoothed by 0.1 eV, has peaks of 0.53 at 7.7 eV, 1.2 at 8.8 eV and 1.9 at 12.0 eV.", "A weaker band lies below the main absorption, and the onset at 1 per μm may be either's.", "The remaining notes are on the crystal's structure and ground state.", "Its volume ends 5% smaller than in the measured structure from which it began. The calculation leaves out thermal and zero-point expansion.", "The magnetic order is undecided, since the lowest states are too close to rank with confidence.", "The gap depends on the order: in r²SCAN+rVV10 and on the same k-points, another state, with opposed spins and no net moment, has a gap that is 0.06 eV wider."]}, "run_times": {"this_property": ["HSE06 single point with band energies (43 atoms, 15 k-points, bands at 7 k-points, spin-polarised): 76 s on 16 vCPUs (AMD EPYC).", "r²SCAN+rVV10 single point with independent-particle optics (43 atoms, 120 k-points, 60-point k-mesh for the optics, 166 bands, k·p interpolation between the k-points, spin-polarised): 77 s on 16 vCPUs (AMD EPYC).", "r²SCAN+rVV10 single point with independent-particle optics (43 atoms, 120 k-points, 1 k-point for the optics, 67 empty bands, spin-polarised): 2.0 min on 16 vCPUs (AMD EPYC).", "Together these used 73 vCPU-minutes."]}}